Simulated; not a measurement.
{"material": "Ruddlesden–Popper Sr₄Ti₃O₁₀, as a (001) film at +0.5% biaxial strain", "wanted": "its permittivity, soft modes and gap, as a capacitor's dielectric", "series": ["Ruddlesden–Popper Sr₄Ti₃O₁₀, as a (001) film under biaxial strain: the strain changes", "Ruddlesden–Popper Srₙ₊₁TiₙO₃ₙ₊₁, as a (001) film at +0.5% biaxial strain: n changes"], "method": "Plane-wave PAW DFT in VASP 6.6.1 (a patched build, r10), at 0 K and without spin, in a neutral periodic cell, Sr₈Ti₆O₂₀. It has a cutoff of 600 eV, mostly the GW potentials, a correction for Pulay stress, and 16 k-points, moved a quarter of a step off Γ. The learned potential PET-MAD searched for distortions from 33 shaken starts, and PBEsol relaxed its lowest 2 minima and went on from the lowest. Each functional relaxed the atoms and the lattice itself, and went on downhill wherever a vibration at Γ was unstable, alone or with a strain, whose stiffness was taken from the learned potential. So only distortions with this cell's period were tried. The film is a bulk cell with no surfaces, which can stretch and shear out of its plane. Its strain is counted from the stress-free cell's lattice in the same functional, made tetragonal at its own volume, and is positive in tension. Force constants are by central differences: along all 99 directions in PBEsol, and along the soft and polar ones (25 in r²SCAN+rVV10 and 23 in the LDA) in the others, with PBEsol's between the rest. Optical permittivities and Born charges are by perturbation theory, which VASP doesn't have for meta-GGAs. So each permittivity that is labelled r²SCAN+rVV10 has that functional's structure and forces, but PBEsol's optical part and Born charges on that structure. For fields of 1 MV/cm, the atoms are relaxed at fixed strain under the field's forces on their zero-field Born charges, with the symmetry that the field leaves. Gaps are on a finer mesh through Γ. A hybrid's is for the r²SCAN+rVV10 structure, as PBEsol's gap there plus the hybrid's change from it on a coarse mesh. The dielectric-dependent hybrid is PBE0 with its share of exact exchange set to 1 over PBEsol's mean optical permittivity there.", "definitions": "Permittivities are relative and at fixed strain, for one domain with classical ions at 0 K, and have no part from moving walls, hopping defects or carriers. a, b and c are the conventional axes of the ideal Ruddlesden–Popper structure, as this cell deforms them. Where it shears them, values along a, b and c are along the three perpendicular directions that lie nearest to them. A mean is a third of the trace. A numerical range is for every force constant being 0.1 eV/Å² stiffer or softer, and a permittivity is given as over a value where a direction that carries a dipole is too flat to resolve. The permittivity between two fields is the change in electric displacement over the change in field, each applied to the relaxed cell. An axis's soft mode is the lowest transverse vibration that gives at least a tenth of the ions' permittivity along it, or else the one that gives most. Where several give about a tenth, a slight change in the forces can change which that is. Even with no strain, a film's plane can split equal vibrations, and so their share. A negative frequency is an imaginary one. A polar distortion is one that allows a polarisation which the ions on their ideal sites wouldn't, and may be only a dopant's off-centring. Shifts are from the nearest ideal sites, less the anions' mean shift. Their polarisation has no part from the electrons, and includes that of the atoms that move around a dopant or vacancy, which isn't ferroelectricity. Space groups hold within 0.012 Å, and coordinations are Hoppe's effective ones. A cell's framework is the bonds of the cations on Ti's sites, up to 1.3 times each one's mean length. The cell counts as its phase while it keeps most of the ideal framework's bonds, gains few others, and keeps roughly its shape, so it may be tilted, distorted, or rebuilt around a dopant.", "known_errors": ["Against measurements, where the first method is judged by marks that were set beforehand. In these checks alone, a cell with any polar distortion counts as having a 1/ε of 0, since none of the measured crystals is ferroelectric.", "1/ε of titanates and KTaO₃ at room temperature, in r²SCAN+rVV10, PBEsol and the LDA: 5 values are off by a mean 46%, 61% and 32%, or with signs −43%, −61% and −12% (mark 20%). That misses. Scored again afterwards, with each polar cell's own permittivity: 5 values are off by a mean 36%, 42% and 32%, or with signs −33%, −41% and −12%.", "1/ε of rutile, titanates and BaZrO₃ under 50 K, in r²SCAN+rVV10, PBEsol and the LDA: 6 values are off by a mean 32%, 49% and 31%, or with signs −27%, −49% and −2.7% (mark 20%). That misses.", "1/ε between undoped oxides or their axes, in r²SCAN+rVV10, PBEsol and the LDA: 20 changes are off by 23%, 24% and 26% of their mean size (mark 50%); the sign is right in 20, 20 and 20 of 20 (mark 80%). That passes. Scored again afterwards, with each polar cell's own permittivity: 20 changes are off by 24%, 26% and 26% of their mean size; the sign is right in 20, 19 and 20 of 20.", "Whether a crystal, alloy or strained film is ferroelectric when cold, in r²SCAN+rVV10, PBEsol and the LDA: it's right in 17, 15 and 17 of 19 (mark 80%). That passes.", "Anatase's soft mode under strain, with no measurement on strained rutile, in r²SCAN+rVV10, PBEsol and the LDA: 3 changes are off by 113%, 121% and 62% of their mean size (mark 50%); the sign is right in 3, 3 and 3 of 3 (mark 100%). That misses.", "SrTiO₃'s permittivity between ±1 MV/cm at room temperature, from a fit that is probably extrapolated, and which of two directions in rutile a field lowers more, in r²SCAN+rVV10, PBEsol and the LDA: 1 value is off by 39%, 54% and 17%, or with signs 39%, 54% and 17% (mark 30%); the sign is right in 1, 1 and 1 of 1 (mark 100%). That misses.", "Undoped oxides' soft modes at room temperature, in r²SCAN+rVV10, PBEsol and the LDA: 11 values are off by a mean 17%, 27% and 15%, or with signs −14%, −27% and −9% (mark 15%). That misses.", "Lattice constants from rutile to RuO₂, IrO₂ and SnO₂, in r²SCAN+rVV10, PBEsol and the LDA: 6 changes are off by 10%, 17% and 16% of their mean size (mark 20%); the sign is right in 6, 6 and 6 of 6 (mark 100%). That passes.", "Undoped oxides' lattice constants at room temperature, in r²SCAN+rVV10, PBEsol and the LDA: 12 values are off by a mean 0.2%, 0.3% and 1.2%, or with signs −0.2%, −0.3% and −1.2% (mark 0.5%). That passes.", "Undoped oxides' optical permittivity, which for the first method is PBEsol's on its structure, in r²SCAN+rVV10, PBEsol and the LDA: 7 values are off by a mean 15%, 16% and 15%, or with signs 15%, 16% and 15% (mark 10%). That misses.", "Undoped oxides' gaps, mostly optical ones, in HSE06, the dielectric-dependent hybrid, r²SCAN+rVV10, PBEsol and the LDA: 18 values are off by a mean 8%, 6%, 29%, 42% and 40%, or with signs −2.6%, 3.0%, −29%, −42% and −40% (mark 10%); 11 changes are off by 38%, 20%, 38%, 48% and 43% of their mean size (mark 50%); the sign is right in 10, 11, 10, 9 and 10 of 11 (mark 80%). That passes.", "A ferroelectric cell's permittivity is that of one frozen domain. So a dopant or strain that makes it more polar can lower it here, and yet raise it at room temperature, by bringing the Curie point nearer. No such permittivity has a check against measurements.", "A finer k-mesh moved a soft mode's force constant by up to 0.1 eV/Å² in rutile, anatase and SrTiO₃, which is about 3% of a permittivity of 100, and 30% of one of 1,000. Equivalent axes can differ by as much. Four cases were repeated whole on finer meshes, which moved their gaps by under 1%.", "In the first 63 repeats in Quantum ESPRESSO, with other potentials, PBEsol's 1/ε differed by a median 3%. Soft crystals differed more: KTaO₃'s permittivity was about 330 here and 2,500 there, and BaO's 109 and 75.", "The learned potential slightly favours polar forms. Of the first 135 cells that were searched again from another seed, two ended lower, by 1 and 4 meV per formula unit. "], "doubts": ["Some of these results are doubtful; see the notes after them."], "optical_permittivity_along_a_b_c": {"PBEsol on the r²SCAN+rVV10 structure": [5.74, 5.74, 5.52], "PBEsol": [5.71, 5.71, 5.52]}, "normal to the film": {"permittivity_between_fields_of_±1_MV_per_cm": {"r²SCAN+rVV10": 35.8, "PBEsol": 37.6}, "polarisation_gained_in_each_field_uC_per_cm2": {"r²SCAN+rVV10": [3.08, 3.08], "PBEsol": [3.24, 3.24]}, "energy_stored_in_each_field_J_per_cm3": {"r²SCAN+rVV10": [1.54, 1.54], "PBEsol": [1.62, 1.62]}}, "its_share_of_the_ions'_permittivity": {"r²SCAN+rVV10": [0.95, 0.95, 0.29], "PBEsol": [0.62, 0.62, 0.32]}, "the_cell's_lowest_and_highest_optical_vibration_per_cm": {"PBEsol": [6, 810]}, "gap_eV": {"r²SCAN+rVV10": 2.26, "PBEsol": 1.86, "HSE06": 3.39, "dielectric-dependent hybrid": 3.44}, "dielectric-dependent_hybrid's_share_of_exact_exchange": 0.176, "space_group": {"r²SCAN+rVV10": "I4/mmm", "PBEsol": "Cmc2_1, with a polar distortion", "LDA": "Cmce"}, "a_b_c_A": {"r²SCAN+rVV10": [3.913, 3.913, 27.985], "PBEsol": [3.906, 3.906, 27.921]}, "angles_deg": {"r²SCAN+rVV10": [90.0, 90.0, 90.0], "PBEsol": [90.0, 90.0, 90.0]}, "volume_per_formula_unit_A3": {"r²SCAN+rVV10": 214.23, "PBEsol": 212.99}, "polarisation_of_the_ions'_shifts_by_formal_charges_uC_per_cm2": {"r²SCAN+rVV10": 0.0, "PBEsol": 4.5}, "as_a_film": {"normal_along_a_b_c": [0.0, 0.0, 1.0], "energy_over_the_stress-free_cell_meV_per_formula_unit": {"r²SCAN+rVV10": 11.3, "PBEsol": 9.9}}, "what_explains_them_in_r²SCAN+rVV10": {"by_element": {"Sr": {"shortest_bond_A": 2.47, "coordination": 10.3, "largest_shift_A": 0.02}, "Ti": {"shortest_bond_A": 1.939, "coordination": 6.0, "largest_shift_A": 0.05}, "O": {"largest_shift_A": 0.06}}, "framework's_bonds": {"ideal": 36, "lost": 0, "new": 0}, "valence_edge": {"elements'_shares": {"O": 0.98}}, "conduction_edge": {"elements'_shares": {"Ti": 0.95}}}, "r²SCAN+rVV10_structure": {"cell_A": [[3.913, 3.913, 0.0], [3.913, -3.913, 0.0], [-1.956, -1.956, -13.993]], "fractional_positions": {"Sr": "0.2023 0.5000 0.4045; 0.0685 0.5000 0.1370; 0.7023 0.0000 0.4045; 0.2977 0.0000 0.5955; 0.5685 0.0000 0.1370; 0.4315 0.0000 0.8630; 0.7977 0.5000 0.5955; 0.9315 0.5000 0.8630", "Ti": "0.3598 0.5000 0.7197; 0.1402 0.0000 0.2803; 0.8598 0.0000 0.7197; 0.0000 0.0000 0.0000; 0.6402 0.5000 0.2803; 0.5000 0.5000 0.0000", "O": "0.1111 0.2500 0.7222; 0.1111 0.7500 0.7222; 0.2905 0.5000 0.5811; 0.4305 0.5000 0.8610; 0.3889 0.2500 0.2778; 0.6111 0.2500 0.7222; 0.2095 0.0000 0.4189; 0.7905 0.0000 0.5811; 0.0695 0.0000 0.1390; 0.9305 0.0000 0.8610; 0.2500 0.2500 0.0000; 0.3889 0.7500 0.2778; 0.6111 0.7500 0.7222; 0.2500 0.7500 0.0000; 0.8889 0.7500 0.2778; 0.8889 0.2500 0.2778; 0.7095 0.5000 0.4189; 0.5695 0.5000 0.1390; 0.7500 0.7500 0.0000; 0.7500 0.2500 0.0000"}}, "notes_on_the_results": {"doubts": ["The cell has a polar distortion in PBEsol but not in r²SCAN+rVV10 and the LDA, so their static permittivities lie on opposite sides of a polar instability.", "In PBEsol the cell is polar, so its permittivity may be a frozen ferroelectric's, and far from that at room temperature.", "In PBEsol and the LDA a vibration is so flat that the space group, and the directions of any tilts or polarisation, aren't settled."]}, "run_times": ["a search with the learned potential PET-MAD, 2 runs (34 atoms): 119 to 131 s each on 16 vCPUs (AMD EPYC, Intel Xeon).", "PBEsol relaxation in VASP, 6 runs (34 atoms): 416 to 883 s each on 32 vCPUs (AMD EPYC, Intel Xeon).", "PBEsol forces on displaced atoms in VASP, 8 runs (34 atoms): 913 to 2,948 s each on 32 vCPUs (AMD EPYC, Intel Xeon).", "r²SCAN+rVV10 relaxation in VASP, 4 runs (34 atoms): 1,324 to 2,195 s each on 32 vCPUs (AMD EPYC, Intel Xeon).", "PBEsol permittivity and Born charges by perturbation theory in VASP, 3 runs (34 atoms): 1,729 to 3,519 s each on 32 vCPUs (AMD EPYC, Intel Xeon).", "r²SCAN+rVV10 forces on displaced atoms in VASP, 11 runs (34 atoms): 529 to 1,850 s each on 32 vCPUs (AMD EPYC, Intel Xeon).", "r²SCAN+rVV10 relaxation under constant forces in VASP (34 atoms): 1,898 s on 32 vCPUs (AMD EPYC).", "r²SCAN+rVV10 levels on a fine mesh in VASP (34 atoms): 356 s on 32 vCPUs (AMD EPYC).", "PBEsol relaxation under constant forces in VASP (34 atoms): 507 s on 32 vCPUs (AMD EPYC).", "PBEsol levels on a fine mesh in VASP, 3 runs (34 atoms): 227 to 301 s each on 32 vCPUs (AMD EPYC).", "LDA relaxation in VASP, 2 runs (34 atoms): 623 to 1,241 s each on 32 vCPUs (AMD EPYC).", "LDA forces on displaced atoms in VASP, 5 runs (34 atoms): 377 to 1,421 s each on 32 vCPUs (AMD EPYC).", "LDA permittivity and Born charges by perturbation theory in VASP (34 atoms): 2,060 s on 32 vCPUs (Intel Xeon).", "LDA relaxation under constant forces in VASP (34 atoms): 432 s on 32 vCPUs (AMD EPYC).", "LDA levels on a fine mesh in VASP (34 atoms): 192 s on 32 vCPUs (AMD EPYC).", "HSE06 single point in VASP, 2 runs (34 atoms): 1,321 to 1,611 s each on 32 vCPUs (AMD EPYC, Intel Xeon).", "dielectric-dependent hybrid single point in VASP (34 atoms): 1,572 s on 32 vCPUs (AMD EPYC)."]}